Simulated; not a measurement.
{"formula": "K2MgPuSe4", "space_group": "P2/m", "property": "effective masses", "method": {"name": "r²SCAN+rVV10 without spin–orbit coupling or phonons, as the bare bands' conductivity masses, averaged over each edge's carriers at 300 K", "program": "The DFT code and BoltzTraP2 26.3.1", "known_error": "We have no test on magnets or on bands as narrow as its electrons', whose masses depend strongly on the functional, and whose real carriers often hop as small polarons."}, "notes": ["A carrier's mass is the harmonic mean over directions.", "The distance to the next band is the least at one k-point, among the states within 0.1 eV of the edge.", "The moments are held in their order, which a real crystal may have lost at 300 K. Another order, even of nearly the same energy, can halve or double a heavy mass.", "Values are capped at 50 mₑ. A heavier mass is only rough, and the interpolation's noise can make it far too light.", "In reality an actinide's 5f bands are much changed by spin–orbit coupling and by correlation, which are left out, so the figures for any edge that is made of them are only a rough guide.", "The remaining notes are on the crystal's structure and ground state.", "A partly filled 5f shell has several states in r²SCAN, and a calculation can end in one that is up to 0.1 eV per atom above the lowest, with another gap and another ranking of the magnetic orders.", "r²SCAN puts the filled 5f levels of plutonium too high and the empty ones too low, so the real gap may be much wider than r²SCAN's.", "r²SCAN+rVV10 can choose the wrong magnetic order, or give one to a crystal that really has none."], "caution": "Some of these results are doubtful; see the notes after them.", "structure": {"cell": {"a": 7.002, "b": 4.175, "c": 7.911, "beta": 107.72}, "sites": [["K", "1a", 0, 0, 0], ["K", "1e", 0.5, 0.5, 0], ["Mg", "1f", 0, 0.5, 0.5], ["Pu", "1g", 0.5, 0, 0.5], ["Se", "2m", 0.2327, 0, 0.6996], ["Se", "2n", 0.2611, 0.5, 0.2955]], "relaxed_in": "r²SCAN+rVV10", "starting_structure": "a calculated one from the Alexandria database"}, "values": {"electron_mass_mₑ": 11, "electron_masses_by_direction_mₑ": {"at 8° from [10−1]": 5.5, "along b": 13, "along [101]": "over 50"}, "electron_density_of_states_mass_mₑ": 10, "effective_density_of_conduction_states_at_300_K_per_cm3": 8.4e+20, "distance_to_the_next_conduction_band_of_its_spin_eV": 0.0, "hole_mass_mₑ": 2.8, "hole_masses_by_direction_mₑ": {"at 8° from a": 1.1, "at 8° from the normal to the ab plane": 8.5, "along b": 40}, "hole_density_of_states_mass_mₑ": 4.2, "effective_density_of_valence_states_at_300_K_per_cm3": 2.2e+20, "distance_to_the_next_valence_band_of_its_spin_eV": 0.12}, "ground_state": {"method": "r²SCAN+rVV10", "program": "dft", "energy_above_hull_meV_per_atom": 15, "magnetic_order": "antiferromagnetic"}, "notes_on_the_results": {"notes": ["Electrons: 5.54 mₑ at 8° from [10−1], 12.6 along b and 54 along [101], with a harmonic mean of 10.8. Their density-of-states mass, with all bands and valleys, is 10.4 mₑ. At the edge's own wavevector, the next band of its spin lies 0.20 eV higher. Among the states within 0.1 eV of the edge, that vertical distance falls to zero.", "The gap of these bands, 0.76 eV, is well under HSE06's, 1.48, so their edges may be other states than the real ones, or have other shapes.", "The magnetic cell is twice as large as the crystal's primitive cell. That folds the bands, so the next band can be the same one, brought from another wavevector.", "The remaining notes are on the crystal's structure and ground state.", "The ground state's moments on plutonium are the spins alone, without the orbital moments that spin–orbit coupling brings. The real moments on plutonium, and their order, may be quite different, or they may vanish."]}, "run_times": {"this_property": ["r²SCAN+rVV10 single point with band energies, 6 runs (16 atoms, 90 k-points, spin-polarised): from 81 s (bands at 1 k-point) to 4.5 min (bands at 320 k-points) on 16 vCPUs, summing to 18 min.", "BoltzTraP2, band interpolation and Boltzmann transport (16 atoms, 14 bands, 543 irreducible k-points): 6 s on 4 vCPUs (AMD EPYC).", "Together these used 4.8 vCPU-hours."]}}